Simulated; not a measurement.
{"formula": "Nb6IrSn", "space_group": "Pm-3", "property": "plasma frequency and Fermi velocity", "method": {"name": "r²SCAN", "program": "The DFT code and BoltzTraP2 26.3.1", "known_error": "In our tests on 28 metals, its plasma frequencies missed the measured ones by 13% in the median and were mostly too high, most of all in the magnets Fe and FeSn, at 1.7 and 2.6 times the measured."}, "notes": ["BoltzTraP2 interpolated the bands from 226 irreducible k-points. The sums over the Fermi surface are at 300 K, without spin–orbit coupling. The plasma frequency is Drude's, unscreened. All electrons are taken to have one mean free path λ, which isn't calculated. Correlations that make electrons heavier are left out."], "structure": {"cell": {"a": 5.222}, "sites": [["Nb", "6f", 0.2422, 0, 0.5], ["Ir", "1a", 0, 0, 0], ["Sn", "1b", 0.5, 0.5, 0.5]], "relaxed_in": "r²SCAN", "starting_structure": "a calculated one, made by putting other elements into a structure from the Materials Project or the Crystallography Open Database and relaxing it with the learned potential PET-OMat"}, "values": {"plasma_frequency_eV": 3.23, "rms_fermi_velocity_1e5_m_per_s": 2.63, "resistivity_times_mean_free_path_1e-16_ohm_m2": 13.6}, "ground_state": {"method": "r²SCAN", "program": "dft", "energy_above_hull_meV_per_atom": 46, "magnetic_order": "none"}, "notes_on_the_results": {"notes": ["On their own k-mesh, these sums have 1.03 states per eV and atom at the Fermi level."]}, "run_times": {"this_property": ["r²SCAN single point with band energies, 2 runs (8 atoms, 432 k-points): 11 s (bands at 38 k-points) and 16 s (bands at 90 k-points) on 4 vCPUs (AMD EPYC).", "r²SCAN single point with band energies, 3 runs (8 atoms, 432 k-points): from 10 s (bands at 226 k-points) to 14 s (bands at 320 k-points) on 16 vCPUs (AMD EPYC), summing to 37 s.", "BoltzTraP2, band interpolation and Boltzmann transport, 3 runs (8 atoms, 6 bands): from 4 s (38 irreducible k-points) to 5 s (226 irreducible k-points) on 4 vCPUs (AMD EPYC), summing to 13 s.", "Together these used 13 vCPU-minutes."]}}